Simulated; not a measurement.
{"material": "RhSb on GaN(0001)", "family": "contacts to nitride semiconductors", "design": {"semiconductor": "GaN", "face": "(0001)", "contact": "RhSb"}, "name": "RhSb on GaN(0001)", "semiconductor": "GaN", "semiconductor_face": "(0001)", "contact": "RhSb", "contact_structure": "relaxed from COD 9009911", "contact_space_group": "Pnma", "spin": "none, so any magnetic order is left out", "terminating_element": null, "segregated_element": null, "method": "Periodic cells of alternating semiconductor and contact, each with two interfaces and its own orientation of the contact, which takes the strain. The learned potential PET-MAD chose each cell's endings and arrangement. Our DFT code then relaxed all but the semiconductor's middle in r²SCAN (PAW, 480 eV). A barrier joins r²SCAN's Fermi level to the bulk's HSE06 band edges through the electrostatic potential in that middle, with spin–orbit coupling in the valence edge. It is the named face's, and the interface energy is the mean of that face's and the opposite one's. The interface energy is against the bulk semiconductor and the strained contact, whose strain energy is the learned potential's, at the chemical potentials given, which are in the middle of any range that is left free, and against the pure element for any added atoms. That with no reservoir has each cell at the potentials that favour it least, of those that the two crystals allow. A relaxation has settled once its forces are under 0.12 eV/Å and the next step promises under 0.03 eV, or once they are under 0.35 eV/Å and two steps have gained under 0.03 eV.", "check_against_measurements": {"summary": "This method failed its comparison with measurements on such contacts. Against published electron barriers of 13 contacts on GaN and AlN, it was 1.16 eV off (root mean square), though studies of n-type and p-type layers differ by more than that among themselves. Within one study, the difference between two contacts was 1.00 eV off, which is worse than the 0.42 eV of predicting none. AlGaN₂, BN, most compounds and interface energies are unchecked. That comparison came before the search was made to favour stoichiometric faces, and a rerun of most of its cases was still worse than predicting none. The calculated gaps of GaN and AlN are 3.15 and 5.61 eV, against a measured 3.43 (Liu et al., MRS Proceedings) and 6.02 (Physical Review B 82, 075208, 2010). So these values are this method's, and aren't known to be a real contact's.", "properties": {}}, "notes": ["on this polar face the barrier is rough, as the potential's slope in the semiconductor's middle is followed in a straight line to the face", "every interface is clean and at 0 K; the search lets the outer 3 to 4 Å of each crystal mix, which for a reactive metal can take up most or all of the contact, as that may be only 11 Å thick", "the search is short and can miss the lowest arrangement, and the barriers have no image lowering or band bending", "the k-mesh is shifted to leave out the zone's centre, so states at a band's very edge aren't sampled; a negative barrier means that the Fermi level lies in the band, and its size is rough", "VASP supplied the band edges' small steps from the k-mesh to the true extrema, and the spin–orbit shift", "in choosing the cells, any more or less N than a stoichiometric face has was priced at whichever end of the semiconductor's range of chemical potentials favours it least", "the search could add or remove outer atoms, so the element that meets the contact needn't be the one that usually ends this face"], "electron_barrier_eV": 0.42, "hole_barrier_eV": 2.73, "hse06_band_gap_eV": 3.15, "interface_energy_J_per_m2": 2.11, "interface_energy_with_no_reservoir_J_per_m2": 2.26, "values_are": "means over the cells", "cells_without_a_result": 0, "barrier_standard_error_eV": 0.19, "barrier_standard_error_is": "from the 0.27 eV by which such a contact's cells usually scatter", "chemical_potentials_against_the_elements_eV": {"Ga": -0.65, "N": -0.65, "Rh": -0.52, "Sb": -0.52}, "cells": [{"contact_face": "(100)", "contact_strains_percent": [-0.3, -5.2], "area_angstrom2": 70.4, "formula": "Ga72N72Rh22Sb24", "electron_barrier_eV": 0.4, "hole_barrier_eV": 2.75, "interface_energy_J_per_m2": 2.08, "rough_electron_barrier_at_the_opposite_face_eV": 2.15, "k_mesh": [4, 2, 1], "largest_force_eV_per_angstrom": 0.082, "relaxation_settled": true, "thickest_mixed_layer_angstrom": 0.0, "contact_atoms": 46, "contact_atoms_over_3.6_angstrom_from_the_semiconductors": 31, "structure_from_the_learned_potential": {"lattice_angstrom": [[6.377, 0.0, 0.0], [0.0, 11.045, 0.0], [2.261, 2.763, 36.338]], "species": ["Rh", "Rh", "Rh", "Rh", "Rh", "Rh", "Sb", "Sb", "Sb", "Sb", "Sb", "Sb", "Rh", "Rh", "Rh", "Rh", "N", "N", "N", "N", "N", "N", "N", "N", "Ga", "Ga", "Ga", "Ga", "Ga", "Ga", "Ga", "Ga", "N", "N", "N", "N", "N", "N", "N", "N", "Ga", "Ga", "Ga", "Ga", "Ga", "Ga", "Ga", "Ga", "N", "N", "N", "N", "N", "N", "N", "N", "Ga", "Ga", "Ga", "Ga", "Ga", "Ga", "Ga", "Ga", "N", "N", "N", "N", "N", "N", "N", "N", "Ga", "Ga", "Ga", "Ga", "Ga", "Ga", "Ga", "Ga", "N", "N", "N", "N", "N", "N", "N", "N", "Ga", "Ga", "Ga", "Ga", "Ga", "Ga", "Ga", "Ga", "N", "N", "N", "N", "N", "N", "N", "N", "Ga", "Ga", "Ga", "Ga", "Ga", "Ga", "Ga", "Ga", "N", "N", "N", "N", "N", "N", "N", "N", "Ga", "Ga", "Ga", "Ga", "Ga", "Ga", "Ga", "Ga", "N", "N", "N", "N", "N", "N", "N", "N", "Ga", "Ga", "Ga", "Ga", "Ga", "Ga", "Ga", "Ga", "N", "Ga", "N", "N", "Ga", "N", "N", "N", "N", "N", "Ga", "Ga", "Ga", "Ga", "Ga", "Ga", "Sb", "Sb", "Sb", "Sb", "Sb", "Sb", "Rh", "Rh", "Rh", "Rh", "Rh", "Rh", "Sb", "Sb", "Sb", "Sb", "Sb", "Sb", "Rh", "Rh", "Rh", "Rh", "Rh", "Rh", "Sb", "Sb", "Sb", "Sb", "Sb", "Sb"], "cartesian_positions_angstrom": [[3.172, 5.462, -15.376], [3.214, 9.163, -15.323], [3.218, 1.929, -15.276], [5.762, 0.066, -15.332], [5.66, 7.406, -15.054], [5.662, 3.569, -14.945], [1.832, -0.002, -14.173], [1.714, 7.347, -14.03], [1.7, 3.694, -13.913], [5.085, 5.524, -13.337], [4.829, 9.012, -13.03], [4.799, 1.991, -12.93], [2.708, 5.564, -12.531], [6.299, -0.022, -12.544], [2.267, 1.801, -12.411], [2.31, 9.176, -12.455], [4.812, 8.315, -10.799], [4.826, 2.734, -10.737], [-0.005, 5.52, -10.775], [1.637, 8.37, -10.637], [3.121, 11.046, -10.673], [1.642, 2.689, -10.596], [3.17, 5.527, -10.577], [6.332, 0.004, -10.52], [0.033, 7.36, -10.196], [4.818, 4.594, -10.124], [1.543, 4.566, -10.108], [3.222, 7.403, -10.087], [4.715, 10.136, -10.045], [6.399, 1.853, -10.01], [3.256, 1.816, -9.964], [1.573, 10.18, -9.946], [0.007, 7.368, -8.174], [4.788, 4.59, -8.137], [3.206, 7.372, -8.12], [1.583, 4.591, -8.122], [4.764, 10.117, -8.079], [0.001, 1.849, -8.056], [3.216, 1.838, -8.033], [1.584, 10.135, -8.014], [6.375, 5.532, -7.508], [3.188, 5.517, -7.515], [4.802, 8.273, -7.478], [1.594, 8.27, -7.482], [1.601, 2.769, -7.453], [4.799, 2.782, -7.433], [6.354, 0.004, -7.44], [3.189, 11.038, -7.418], [-0.007, 0.001, -5.487], [3.19, 11.044, -5.475], [1.598, 2.764, -5.498], [6.377, 5.526, -5.533], [4.787, 2.771, -5.487], [3.19, 5.522, -5.536], [1.595, 8.274, -5.516], [4.789, 8.278, -5.515], [4.783, 10.117, -4.865], [1.59, 10.116, -4.873], [6.381, 1.844, -4.866], [4.784, 4.615, -4.877], [3.192, 1.846, -4.865], [1.596, 4.61, -4.883], [6.381, 7.359, -4.876], [3.191, 7.358, -4.883], [4.783, 10.125, -2.917], [1.594, 10.125, -2.917], [6.377, 1.841, -2.917], [4.783, 4.602, -2.917], [3.188, 1.841, -2.917], [1.594, 4.602, -2.917], [6.377, 7.363, -2.917], [3.188, 7.363, -2.917], [0.0, 0.0, -2.277], [3.188, 11.045, -2.277], [1.594, 2.761, -2.277], [6.377, 5.522, -2.277], [4.783, 2.761, -2.277], [3.188, 5.522, -2.277], [1.594, 8.284, -2.277], [4.783, 8.284, -2.277], [0.0, 0.0, -0.32], [3.188, 11.045, -0.32], [1.594, 2.761, -0.32], [6.377, 5.522, -0.32], [4.783, 2.761, -0.32], [3.188, 5.522, -0.32], [1.594, 8.284, -0.32], [4.783, 8.284, -0.32], [4.783, 10.125, 0.32], [1.594, 10.125, 0.32], [6.377, 1.841, 0.32], [4.783, 4.602, 0.32], [3.188, 1.841, 0.32], [1.594, 4.602, 0.32], [6.377, 7.363, 0.32], [3.188, 7.363, 0.32], [4.783, 10.125, 2.277], [1.594, 10.125, 2.277], [6.377, 1.841, 2.277], [4.783, 4.602, 2.277], [3.188, 1.841, 2.277], [1.594, 4.602, 2.277], [6.377, 7.363, 2.277], [3.188, 7.363, 2.277], [0.0, 0.0, 2.917], [3.188, 11.045, 2.917], [1.594, 2.761, 2.917], [6.377, 5.522, 2.917], [4.783, 2.761, 2.917], [3.188, 5.522, 2.917], [1.594, 8.284, 2.917], [4.783, 8.284, 2.917], [-0.003, 0.003, 4.888], [3.185, 11.041, 4.878], [1.597, 2.761, 4.88], [6.378, 5.518, 4.893], [4.777, 2.763, 4.89], [3.191, 5.526, 4.886], [1.591, 8.281, 4.883], [4.783, 8.282, 4.884], [4.776, 10.124, 5.496], [1.593, 10.122, 5.495], [6.379, 1.849, 5.492], [4.78, 4.604, 5.504], [3.183, 1.831, 5.496], [1.603, 4.598, 5.494], [6.376, 7.363, 5.502], [3.187, 7.368, 5.498], [3.176, 1.816, 7.472], [3.183, 7.376, 7.474], [1.619, 4.594, 7.471], [4.769, 10.123, 7.469], [0.003, 1.867, 7.468], [6.375, 7.355, 7.485], [1.584, 10.12, 7.466], [4.776, 4.602, 7.504], [6.367, 0.014, 8.032], [1.589, 8.291, 8.088], [3.172, -0.019, 8.103], [4.759, 2.738, 8.055], [0.03, 5.506, 8.053], [3.179, 5.553, 8.084], [4.779, 8.286, 8.083], [1.61, 2.763, 8.1], [6.344, 0.05, 9.975], [1.497, 10.128, 10.727], [4.722, 2.745, 10.068], [0.056, 5.458, 10.052], [4.786, 4.602, 10.448], [4.788, 8.283, 10.069], [3.146, 10.995, 10.108], [1.575, 8.282, 10.078], [1.63, 2.765, 10.092], [3.201, 5.585, 10.105], [6.372, 1.867, 10.622], [4.785, 10.135, 10.686], [6.373, 7.321, 10.64], [3.16, 1.773, 10.794], [1.667, 4.582, 10.819], [3.187, 7.44, 10.78], [6.171, 2.638, 13.179], [6.09, 6.588, 13.18], [6.193, 10.095, 12.992], [2.719, 4.567, 13.516], [3.05, 0.995, 13.564], [3.052, 8.247, 13.538], [5.337, 4.59, 14.708], [1.65, 10.141, 14.908], [5.454, 0.801, 14.859], [5.437, 8.42, 14.874], [1.597, 6.508, 14.914], [1.6, 2.69, 14.974], [3.953, 10.126, 16.203], [4.025, 6.462, 16.067], [4.04, 2.742, 16.108], [0.798, 4.612, 16.681], [0.85, 8.313, 16.779], [0.852, 0.886, 16.817], [4.763, 4.634, 17.888], [4.738, 8.242, 17.95], [4.753, 0.931, 17.953], [2.232, 6.421, 17.975], [2.219, 10.101, 18.139], [2.234, 2.811, 17.99], [6.224, 6.419, 19.241], [6.143, 10.097, 19.262], [6.149, 2.803, 19.232], [3.0, 4.658, 19.84], [2.918, 8.211, 19.892], [2.952, 0.941, 19.865]]}, "structure_relaxed_in_r2scan": {"lattice_angstrom": [[6.377, 0.0, 0.0], [0.0, 11.045, 0.0], [2.235, 2.804, 36.341]], "species": ["Rh", "Rh", "Rh", "Rh", "Rh", "Rh", "Sb", "Sb", "Sb", "Sb", "Sb", "Sb", "Rh", "Rh", "Rh", "Rh", "N", "N", "N", "N", "N", "N", "N", "N", "Ga", "Ga", "Ga", "Ga", "Ga", "Ga", "Ga", "Ga", "N", "N", "N", "N", "N", "N", "N", "N", "Ga", "Ga", "Ga", "Ga", "Ga", "Ga", "Ga", "Ga", "N", "N", "N", "N", "N", "N", "N", "N", "Ga", "Ga", "Ga", "Ga", "Ga", "Ga", "Ga", "Ga", "N", "N", "N", "N", "N", "N", "N", "N", "Ga", "Ga", "Ga", "Ga", "Ga", "Ga", "Ga", "Ga", "N", "N", "N", "N", "N", "N", "N", "N", "Ga", "Ga", "Ga", "Ga", "Ga", "Ga", "Ga", "Ga", "N", "N", "N", "N", "N", "N", "N", "N", "Ga", "Ga", "Ga", "Ga", "Ga", "Ga", "Ga", "Ga", "N", "N", "N", "N", "N", "N", "N", "N", "Ga", "Ga", "Ga", "Ga", "Ga", "Ga", "Ga", "Ga", "N", "N", "N", "N", "N", "N", "N", "N", "Ga", "Ga", "Ga", "Ga", "Ga", "Ga", "Ga", "Ga", "N", "Ga", "N", "N", "Ga", "N", "N", "N", "N", "N", "Ga", "Ga", "Ga", "Ga", "Ga", "Ga", "Sb", "Sb", "Sb", "Sb", "Sb", "Sb", "Rh", "Rh", "Rh", "Rh", "Rh", "Rh", "Sb", "Sb", "Sb", "Sb", "Sb", "Sb", "Rh", "Rh", "Rh", "Rh", "Rh", "Rh", "Sb", "Sb", "Sb", "Sb", "Sb", "Sb"], "cartesian_positions_angstrom": [[3.27, 5.484, -15.331], [3.317, 9.117, -15.259], [3.315, 1.889, -15.227], [5.848, -0.011, -15.355], [5.726, 7.362, -15.017], [5.72, 3.617, -14.935], [1.911, -0.034, -14.163], [1.78, 7.333, -14.015], [1.782, 3.687, -13.968], [5.153, 5.518, -13.303], [4.945, 9.071, -13.116], [4.892, 1.972, -12.971], [2.773, 5.537, -12.525], [6.392, -0.01, -12.535], [2.361, 1.821, -12.418], [2.433, 9.147, -12.42], [4.782, 8.326, -10.79], [4.817, 2.731, -10.729], [-0.029, 5.525, -10.776], [1.624, 8.368, -10.648], [3.114, 11.046, -10.667], [1.636, 2.69, -10.618], [3.154, 5.517, -10.576], [6.33, 0.011, -10.496], [0.011, 7.371, -10.207], [4.8, 4.588, -10.117], [1.522, 4.562, -10.125], [3.205, 7.396, -10.091], [4.715, 10.141, -10.049], [6.396, 1.853, -10.01], [3.246, 1.818, -9.966], [1.557, 10.174, -9.951], [-0.004, 7.37, -8.172], [4.776, 4.593, -8.129], [3.192, 7.37, -8.116], [1.571, 4.592, -8.126], [4.754, 10.119, -8.073], [-0.005, 1.852, -8.048], [3.208, 1.84, -8.03], [1.576, 10.135, -8.008], [6.366, 5.535, -7.514], [3.174, 5.518, -7.519], [4.79, 8.274, -7.485], [1.583, 8.271, -7.486], [1.594, 2.771, -7.457], [4.792, 2.781, -7.435], [6.346, 0.004, -7.445], [3.18, 11.038, -7.421], [-0.013, 0.004, -5.485], [3.184, 11.047, -5.472], [1.594, 2.767, -5.495], [6.371, 5.528, -5.53], [4.783, 2.772, -5.482], [3.183, 5.523, -5.533], [1.589, 8.277, -5.512], [4.783, 8.28, -5.512], [4.778, 10.118, -4.872], [1.585, 10.12, -4.881], [6.376, 1.846, -4.873], [4.778, 4.616, -4.885], [3.187, 1.848, -4.872], [1.589, 4.611, -4.889], [6.375, 7.36, -4.883], [3.186, 7.36, -4.891], [4.783, 10.125, -2.917], [1.594, 10.125, -2.917], [6.377, 1.841, -2.917], [4.783, 4.602, -2.917], [3.188, 1.841, -2.917], [1.594, 4.602, -2.917], [6.377, 7.363, -2.917], [3.188, 7.363, -2.917], [0.0, 0.0, -2.277], [3.188, 11.045, -2.277], [1.594, 2.761, -2.277], [6.377, 5.522, -2.277], [4.783, 2.761, -2.277], [3.188, 5.522, -2.277], [1.594, 8.284, -2.277], [4.783, 8.284, -2.277], [0.0, 0.0, -0.32], [3.188, 11.045, -0.32], [1.594, 2.761, -0.32], [6.377, 5.522, -0.32], [4.783, 2.761, -0.32], [3.188, 5.522, -0.32], [1.594, 8.284, -0.32], [4.783, 8.284, -0.32], [4.783, 10.125, 0.32], [1.594, 10.125, 0.32], [6.377, 1.841, 0.32], [4.783, 4.602, 0.32], [3.188, 1.841, 0.32], [1.594, 4.602, 0.32], [6.377, 7.363, 0.32], [3.188, 7.363, 0.32], [4.783, 10.125, 2.277], [1.594, 10.125, 2.277], [6.377, 1.841, 2.277], [4.783, 4.602, 2.277], [3.188, 1.841, 2.277], [1.594, 4.602, 2.277], [6.377, 7.363, 2.277], [3.188, 7.363, 2.277], [0.0, 0.0, 2.917], [3.188, 11.045, 2.917], [1.594, 2.761, 2.917], [6.377, 5.522, 2.917], [4.783, 2.761, 2.917], [3.188, 5.522, 2.917], [1.594, 8.284, 2.917], [4.783, 8.284, 2.917], [-0.014, 0.001, 4.88], [3.174, 11.041, 4.872], [1.588, 2.76, 4.874], [6.366, 5.518, 4.884], [4.768, 2.762, 4.88], [3.181, 5.525, 4.877], [1.582, 8.281, 4.876], [4.773, 8.281, 4.877], [4.764, 10.122, 5.504], [1.581, 10.121, 5.505], [6.368, 1.847, 5.501], [4.766, 4.601, 5.512], [3.175, 1.829, 5.505], [1.591, 4.598, 5.5], [6.366, 7.362, 5.508], [3.176, 7.366, 5.506], [3.164, 1.81, 7.466], [3.165, 7.37, 7.466], [1.594, 4.592, 7.459], [4.744, 10.116, 7.46], [-0.014, 1.858, 7.458], [6.357, 7.353, 7.471], [1.564, 10.115, 7.461], [4.75, 4.596, 7.486], [6.341, 0.005, 8.057], [1.571, 8.283, 8.108], [3.15, -0.026, 8.131], [4.745, 2.734, 8.078], [0.0, 5.501, 8.069], [3.152, 5.547, 8.108], [4.761, 8.281, 8.104], [1.595, 2.757, 8.112], [6.303, 0.04, 9.977], [1.457, 10.123, 10.746], [4.716, 2.738, 10.065], [0.002, 5.467, 10.029], [4.744, 4.598, 10.485], [4.769, 8.28, 10.064], [3.113, 10.993, 10.109], [1.558, 8.274, 10.075], [1.613, 2.754, 10.067], [3.153, 5.571, 10.098], [6.368, 1.854, 10.644], [4.749, 10.126, 10.75], [6.35, 7.323, 10.664], [3.145, 1.78, 10.81], [1.592, 4.567, 10.855], [3.174, 7.429, 10.799], [6.285, 2.738, 13.166], [6.18, 6.523, 13.202], [6.204, 10.124, 13.049], [2.79, 4.578, 13.456], [3.096, 1.031, 13.559], [3.096, 8.228, 13.542], [5.53, 4.595, 14.888], [1.742, 10.155, 14.938], [5.479, 0.92, 14.858], [5.477, 8.35, 14.893], [1.681, 6.469, 14.944], [1.685, 2.746, 15.006], [4.07, 10.151, 16.143], [4.1, 6.446, 16.073], [4.101, 2.78, 16.119], [0.916, 4.626, 16.79], [0.928, 8.32, 16.753], [0.913, 0.897, 16.786], [4.81, 4.638, 17.949], [4.806, 8.281, 17.95], [4.804, 0.934, 17.964], [2.336, 6.474, 17.987], [2.32, 10.114, 18.06], [2.32, 2.775, 17.999], [6.275, 6.453, 19.264], [6.237, 10.125, 19.25], [6.19, 2.794, 19.256], [3.03, 4.681, 19.858], [2.978, 8.264, 19.879], [3.015, 0.906, 19.857]]}}, {"contact_face": "(001)", "contact_strains_percent": [6.3, -5.2], "area_angstrom2": 70.4, "formula": "Ga72N72Rh24Sb27", "electron_barrier_eV": 0.44, "hole_barrier_eV": 2.71, "interface_energy_J_per_m2": 2.14, "rough_electron_barrier_at_the_opposite_face_eV": 2.06, "k_mesh": [4, 2, 1], "largest_force_eV_per_angstrom": 0.061, "relaxation_settled": true, "thickest_mixed_layer_angstrom": 0.0, "contact_atoms": 51, "contact_atoms_over_3.6_angstrom_from_the_semiconductors": 38, "structure_from_the_learned_potential": {"lattice_angstrom": [[6.377, 0.0, 0.0], [0.0, 11.045, 0.0], [-0.712, -3.139, 38.112]], "species": ["Sb", "Sb", "Sb", "Sb", "Sb", "Sb", "Rh", "Rh", "Rh", "Rh", "Rh", "Rh", "Sb", "Sb", "Sb", "N", "N", "N", "N", "N", "N", "N", "N", "Ga", "Ga", "Ga", "Ga", "Ga", "Ga", "Ga", "Ga", "N", "N", "N", "N", "N", "N", "N", "N", "Ga", "Ga", "Ga", "Ga", "Ga", "Ga", "Ga", "Ga", "N", "N", "N", "N", "N", "N", "N", "N", "Ga", "Ga", "Ga", "Ga", "Ga", "Ga", "Ga", "Ga", "N", "N", "N", "N", "N", "N", "N", "N", "Ga", "Ga", "Ga", "Ga", "Ga", "Ga", "Ga", "Ga", "N", "N", "N", "N", "N", "N", "N", "N", "Ga", "Ga", "Ga", "Ga", "Ga", "Ga", "Ga", "Ga", "N", "N", "N", "N", "N", "N", "N", "N", "Ga", "Ga", "Ga", "Ga", "Ga", "Ga", "Ga", "Ga", "N", "N", "N", "N", "N", "N", "N", "N", "Ga", "Ga", "Ga", "Ga", "Ga", "Ga", "Ga", "Ga", "N", "N", "N", "N", "N", "N", "N", "N", "Ga", "Ga", "Ga", "Ga", "Ga", "Ga", "Ga", "Ga", "N", "N", "N", "N", "Ga", "N", "N", "N", "N", "Ga", "Ga", "Ga", "Ga", "Ga", "Ga", "Ga", "Sb", "Sb", "Sb", "Sb", "Sb", "Sb", "Rh", "Rh", "Rh", "Rh", "Rh", "Rh", "Sb", "Sb", "Sb", "Sb", "Sb", "Sb", "Rh", "Rh", "Rh", "Rh", "Rh", "Rh", "Sb", "Sb", "Sb", "Sb", "Sb", "Sb", "Rh", "Rh", "Rh", "Rh", "Rh", "Rh"], "cartesian_positions_angstrom": [[3.087, 9.1, -15.65], [3.087, 1.936, -15.66], [3.366, 5.536, -15.46], [0.503, 3.758, -14.566], [0.51, 7.287, -14.569], [0.767, 11.04, -14.4], [5.135, 1.601, -14.104], [5.138, 9.439, -14.091], [2.159, 8.783, -13.145], [2.126, 2.23, -13.155], [2.968, 5.538, -12.826], [-0.008, 5.517, -12.736], [3.472, -0.001, -12.681], [4.442, 3.481, -12.579], [4.496, 7.549, -12.559], [1.622, 2.697, -10.836], [1.632, 8.333, -10.793], [3.122, 5.536, -10.634], [6.349, 5.52, -10.636], [4.755, 2.866, -10.611], [3.279, 11.044, -10.612], [4.761, 8.189, -10.593], [0.002, 11.033, -10.654], [0.029, 1.806, -10.183], [1.564, 4.519, -10.142], [1.564, 10.131, -10.118], [0.094, 7.377, -10.083], [3.16, 1.872, -10.03], [4.886, 10.096, -10.034], [3.08, 7.363, -9.974], [4.746, 4.712, -9.931], [6.374, 1.858, -8.149], [1.585, 4.582, -8.129], [1.614, 10.127, -8.116], [3.191, 1.841, -8.088], [0.025, 7.37, -8.106], [4.791, 10.099, -8.081], [3.173, 7.359, -8.044], [4.771, 4.625, -8.021], [0.015, 0.015, -7.509], [1.578, 2.756, -7.474], [3.198, 11.033, -7.474], [4.797, 2.755, -7.47], [0.021, 5.53, -7.462], [1.591, 8.312, -7.442], [4.794, 8.268, -7.46], [3.151, 5.514, -7.438], [0.004, 0.004, -5.526], [3.194, 11.045, -5.51], [1.593, 2.759, -5.511], [6.382, 5.525, -5.503], [4.785, 2.759, -5.508], [3.178, 5.52, -5.489], [1.593, 8.291, -5.491], [4.786, 8.277, -5.502], [4.791, 10.126, -4.882], [1.595, 10.135, -4.874], [6.378, 1.837, -4.876], [4.783, 4.601, -4.877], [3.19, 1.84, -4.878], [1.59, 4.595, -4.866], [6.379, 7.364, -4.867], [3.188, 7.365, -4.87], [4.783, 10.125, -2.917], [1.594, 10.125, -2.917], [6.377, 1.841, -2.917], [4.783, 4.602, -2.917], [3.188, 1.841, -2.917], [1.594, 4.602, -2.917], [6.377, 7.363, -2.917], [3.188, 7.363, -2.917], [0.0, 0.0, -2.277], [3.188, 11.045, -2.277], [1.594, 2.761, -2.277], [6.377, 5.522, -2.277], [4.783, 2.761, -2.277], [3.188, 5.522, -2.277], [1.594, 8.284, -2.277], [4.783, 8.284, -2.277], [0.0, 0.0, -0.32], [3.188, 11.045, -0.32], [1.594, 2.761, -0.32], [6.377, 5.522, -0.32], [4.783, 2.761, -0.32], [3.188, 5.522, -0.32], [1.594, 8.284, -0.32], [4.783, 8.284, -0.32], [4.783, 10.125, 0.32], [1.594, 10.125, 0.32], [6.377, 1.841, 0.32], [4.783, 4.602, 0.32], [3.188, 1.841, 0.32], [1.594, 4.602, 0.32], [6.377, 7.363, 0.32], [3.188, 7.363, 0.32], [4.783, 10.125, 2.277], [1.594, 10.125, 2.277], [6.377, 1.841, 2.277], [4.783, 4.602, 2.277], [3.188, 1.841, 2.277], [1.594, 4.602, 2.277], [6.377, 7.363, 2.277], [3.188, 7.363, 2.277], [0.0, 0.0, 2.917], [3.188, 11.045, 2.917], [1.594, 2.761, 2.917], [6.377, 5.522, 2.917], [4.783, 2.761, 2.917], [3.188, 5.522, 2.917], [1.594, 8.284, 2.917], [4.783, 8.284, 2.917], [0.006, 0.005, 4.877], [3.193, 11.041, 4.888], [1.588, 2.757, 4.881], [6.374, 5.521, 4.878], [4.782, 2.758, 4.88], [3.185, 5.527, 4.889], [1.588, 8.287, 4.884], [4.787, 8.283, 4.881], [4.799, 10.126, 5.497], [1.591, 10.129, 5.505], [6.372, 1.838, 5.51], [4.784, 4.598, 5.493], [3.186, 1.843, 5.498], [1.587, 4.597, 5.495], [6.377, 7.358, 5.502], [3.187, 7.378, 5.498], [4.824, 10.122, 7.464], [3.179, 1.841, 7.466], [4.78, 4.593, 7.464], [3.183, 7.398, 7.474], [6.362, 1.837, 7.487], [6.377, 7.345, 7.479], [1.59, 10.134, 7.479], [1.578, 4.592, 7.468], [1.567, 8.3, 8.09], [6.365, 5.509, 8.097], [3.18, 5.534, 8.007], [3.217, -0.013, 8.042], [4.803, 8.294, 8.084], [6.39, 0.014, 8.139], [1.581, 2.749, 8.087], [4.767, 2.756, 8.096], [3.274, -0.04, 9.969], [3.164, 5.571, 9.944], [4.826, 8.288, 10.081], [4.737, 2.762, 10.084], [1.611, 4.586, 10.628], [1.529, 8.308, 10.096], [6.345, 5.471, 10.11], [6.421, 0.029, 10.168], [1.563, 2.739, 10.072], [1.685, 10.149, 10.728], [6.354, 7.3, 10.796], [3.178, 7.406, 10.537], [4.689, 4.602, 10.682], [3.162, 1.799, 10.684], [4.837, 10.113, 10.757], [-0.044, 1.887, 10.802], [2.717, 0.436, 12.935], [3.04, 4.607, 12.944], [2.922, 7.497, 13.13], [-0.396, 2.329, 13.647], [-0.861, 9.787, 13.66], [-0.319, 6.331, 13.623], [0.923, 0.322, 14.795], [1.032, 4.267, 14.719], [1.056, 8.198, 14.798], [4.344, 0.705, 15.118], [4.256, 3.966, 15.207], [4.437, 7.874, 15.216], [2.373, 2.336, 15.988], [2.637, 9.813, 16.066], [2.488, 6.08, 16.06], [-0.206, 4.211, 17.041], [-0.104, 7.929, 17.159], [-0.205, 0.538, 17.143], [4.341, 2.367, 17.808], [4.432, 6.078, 17.802], [4.431, 9.73, 17.893], [1.156, 2.405, 18.486], [1.219, 6.032, 18.535], [1.231, 9.783, 18.597], [3.04, 4.212, 19.236], [3.039, 7.89, 19.283], [3.026, 0.571, 19.27], [-0.823, 2.391, 20.297], [-0.684, 6.068, 20.308], [-0.68, 9.738, 20.359], [1.134, 4.016, 21.09], [1.133, 7.897, 21.149], [1.127, 0.774, 21.109], [4.302, 4.329, 21.652], [4.305, 7.885, 21.596], [4.294, 0.46, 21.667]]}, "structure_relaxed_in_r2scan": {"lattice_angstrom": [[6.377, 0.0, 0.0], [0.0, 11.045, 0.0], [-0.697, -3.149, 38.082]], "species": ["Sb", "Sb", "Sb", "Sb", "Sb", "Sb", "Rh", "Rh", "Rh", "Rh", "Rh", "Rh", "Sb", "Sb", "Sb", "N", "N", "N", "N", "N", "N", "N", "N", "Ga", "Ga", "Ga", "Ga", "Ga", "Ga", "Ga", "Ga", "N", "N", "N", "N", "N", "N", "N", "N", "Ga", "Ga", "Ga", "Ga", "Ga", "Ga", "Ga", "Ga", "N", "N", "N", "N", "N", "N", "N", "N", "Ga", "Ga", "Ga", "Ga", "Ga", "Ga", "Ga", "Ga", "N", "N", "N", "N", "N", "N", "N", "N", "Ga", "Ga", "Ga", "Ga", "Ga", "Ga", "Ga", "Ga", "N", "N", "N", "N", "N", "N", "N", "N", "Ga", "Ga", "Ga", "Ga", "Ga", "Ga", "Ga", "Ga", "N", "N", "N", "N", "N", "N", "N", "N", "Ga", "Ga", "Ga", "Ga", "Ga", "Ga", "Ga", "Ga", "N", "N", "N", "N", "N", "N", "N", "N", "Ga", "Ga", "Ga", "Ga", "Ga", "Ga", "Ga", "Ga", "N", "N", "N", "N", "N", "N", "N", "N", "Ga", "Ga", "Ga", "Ga", "Ga", "Ga", "Ga", "Ga", "N", "N", "N", "N", "Ga", "N", "N", "N", "N", "Ga", "Ga", "Ga", "Ga", "Ga", "Ga", "Ga", "Sb", "Sb", "Sb", "Sb", "Sb", "Sb", "Rh", "Rh", "Rh", "Rh", "Rh", "Rh", "Sb", "Sb", "Sb", "Sb", "Sb", "Sb", "Rh", "Rh", "Rh", "Rh", "Rh", "Rh", "Sb", "Sb", "Sb", "Sb", "Sb", "Sb", "Rh", "Rh", "Rh", "Rh", "Rh", "Rh"], "cartesian_positions_angstrom": [[3.019, 9.085, -15.616], [3.01, 1.95, -15.631], [3.332, 5.531, -15.45], [0.422, 3.755, -14.581], [0.438, 7.301, -14.58], [0.698, 11.034, -14.347], [5.054, 1.601, -14.103], [5.055, 9.446, -14.078], [2.136, 8.725, -13.101], [2.1, 2.3, -13.114], [2.918, 5.538, -12.809], [0.029, 5.524, -12.723], [3.408, 0.004, -12.689], [4.425, 3.512, -12.576], [4.487, 7.515, -12.558], [1.63, 2.701, -10.814], [1.638, 8.331, -10.776], [3.14, 5.534, -10.622], [6.374, 5.517, -10.633], [4.763, 2.878, -10.631], [3.275, 11.048, -10.641], [4.769, 8.176, -10.612], [0.001, 11.035, -10.681], [0.034, 1.808, -10.19], [1.581, 4.524, -10.128], [1.558, 10.13, -10.119], [0.105, 7.371, -10.08], [3.17, 1.876, -10.034], [4.885, 10.09, -10.059], [3.084, 7.359, -9.965], [4.766, 4.719, -9.924], [6.376, 1.857, -8.153], [1.593, 4.58, -8.115], [1.617, 10.13, -8.117], [3.2, 1.839, -8.093], [0.028, 7.368, -8.103], [4.793, 10.096, -8.099], [3.178, 7.358, -8.036], [4.78, 4.624, -8.016], [0.014, 0.013, -7.515], [1.583, 2.751, -7.476], [3.204, 11.032, -7.478], [4.802, 2.754, -7.468], [0.029, 5.529, -7.456], [1.595, 8.313, -7.441], [4.798, 8.269, -7.46], [3.158, 5.512, -7.433], [0.004, 0.004, -5.53], [3.196, 11.046, -5.512], [1.596, 2.757, -5.51], [6.385, 5.527, -5.498], [4.788, 2.761, -5.506], [3.182, 5.522, -5.484], [1.595, 8.293, -5.49], [4.789, 8.28, -5.501], [4.792, 10.127, -4.885], [1.596, 10.137, -4.88], [6.379, 1.837, -4.88], [4.786, 4.603, -4.879], [3.192, 1.84, -4.881], [1.593, 4.595, -4.869], [6.382, 7.366, -4.869], [3.19, 7.367, -4.873], [4.783, 10.125, -2.917], [1.594, 10.125, -2.917], [6.377, 1.841, -2.917], [4.783, 4.602, -2.917], [3.188, 1.841, -2.917], [1.594, 4.602, -2.917], [6.377, 7.363, -2.917], [3.188, 7.363, -2.917], [0.0, 0.0, -2.277], [3.188, 11.045, -2.277], [1.594, 2.761, -2.277], [6.377, 5.522, -2.277], [4.783, 2.761, -2.277], [3.188, 5.522, -2.277], [1.594, 8.284, -2.277], [4.783, 8.284, -2.277], [0.0, 0.0, -0.32], [3.188, 11.045, -0.32], [1.594, 2.761, -0.32], [6.377, 5.522, -0.32], [4.783, 2.761, -0.32], [3.188, 5.522, -0.32], [1.594, 8.284, -0.32], [4.783, 8.284, -0.32], [4.783, 10.125, 0.32], [1.594, 10.125, 0.32], [6.377, 1.841, 0.32], [4.783, 4.602, 0.32], [3.188, 1.841, 0.32], [1.594, 4.602, 0.32], [6.377, 7.363, 0.32], [3.188, 7.363, 0.32], [4.783, 10.125, 2.277], [1.594, 10.125, 2.277], [6.377, 1.841, 2.277], [4.783, 4.602, 2.277], [3.188, 1.841, 2.277], [1.594, 4.602, 2.277], [6.377, 7.363, 2.277], [3.188, 7.363, 2.277], [0.0, 0.0, 2.917], [3.188, 11.045, 2.917], [1.594, 2.761, 2.917], [6.377, 5.522, 2.917], [4.783, 2.761, 2.917], [3.188, 5.522, 2.917], [1.594, 8.284, 2.917], [4.783, 8.284, 2.917], [0.011, 0.008, 4.875], [3.198, 11.045, 4.887], [1.592, 2.762, 4.88], [6.378, 5.524, 4.877], [4.784, 2.762, 4.88], [3.189, 5.53, 4.889], [1.593, 8.291, 4.881], [4.792, 8.287, 4.879], [4.805, 10.128, 5.501], [1.597, 10.132, 5.511], [6.376, 1.842, 5.513], [4.788, 4.601, 5.499], [3.188, 1.846, 5.503], [1.59, 4.6, 5.502], [6.383, 7.36, 5.506], [3.191, 7.382, 5.501], [4.838, 10.127, 7.46], [3.184, 1.845, 7.464], [4.788, 4.598, 7.463], [3.194, 7.403, 7.467], [6.368, 1.842, 7.483], [6.388, 7.347, 7.475], [1.603, 10.137, 7.478], [1.588, 4.595, 7.468], [1.579, 8.301, 8.104], [6.374, 5.511, 8.111], [3.19, 5.543, 8.022], [3.234, -0.01, 8.056], [4.815, 8.296, 8.094], [6.404, 0.019, 8.147], [1.586, 2.751, 8.105], [4.771, 2.758, 8.108], [3.301, -0.031, 9.975], [3.177, 5.582, 9.952], [4.842, 8.288, 10.066], [4.743, 2.761, 10.081], [1.635, 4.591, 10.637], [1.552, 8.312, 10.088], [6.363, 5.473, 10.109], [6.447, 0.039, 10.158], [1.57, 2.743, 10.083], [1.711, 10.155, 10.723], [6.373, 7.311, 10.82], [3.201, 7.417, 10.576], [4.697, 4.603, 10.686], [3.17, 1.799, 10.716], [4.872, 10.109, 10.763], [-0.041, 1.891, 10.83], [2.706, 0.441, 12.968], [3.042, 4.562, 13.007], [2.909, 7.465, 13.145], [-0.414, 2.321, 13.653], [-0.86, 9.819, 13.65], [-0.324, 6.363, 13.566], [0.919, 0.348, 14.813], [0.983, 4.278, 14.721], [1.047, 8.172, 14.84], [4.318, 0.702, 15.149], [4.265, 3.931, 15.269], [4.462, 7.904, 15.19], [2.334, 2.354, 16.001], [2.608, 9.813, 16.065], [2.448, 6.08, 16.067], [-0.203, 4.22, 17.066], [-0.131, 7.919, 17.177], [-0.189, 0.53, 17.166], [4.296, 2.356, 17.804], [4.382, 6.048, 17.77], [4.392, 9.746, 17.856], [1.105, 2.422, 18.518], [1.151, 6.056, 18.589], [1.143, 9.735, 18.658], [3.019, 4.214, 19.223], [3.031, 7.885, 19.263], [2.993, 0.559, 19.241], [-0.864, 2.379, 20.304], [-0.735, 6.06, 20.319], [-0.736, 9.722, 20.378], [1.103, 4.03, 21.073], [1.118, 7.881, 21.166], [1.1, 0.732, 21.081], [4.242, 4.318, 21.607], [4.283, 7.871, 21.583], [4.229, 0.446, 21.618]]}}], "notes_on_the_results": {"notes": ["the search could add or remove atoms at the chemical potentials given, as if from a reservoir, and the interface energy includes what that gained; had the two crystals been their only source, with pure elements left over, the same cells would give 2.26 J/m², or less if those elements reacted in turn"]}, "run_times": ["structure search with the learned potential PET-MAD, 2 runs (190 to 195 atoms): 1,116 to 1,335 s each on 16 vCPUs (AMD EPYC).", "r²SCAN relaxation in our DFT code, 2 runs (190 to 195 atoms): 273 to 410 s each on 16 vCPUs (AMD EPYC, Intel Xeon).", "r²SCAN single point in our DFT code (190 atoms): 807 s on 16 vCPUs (AMD EPYC).", "r²SCAN single point in our DFT code (195 atoms): 198 s on 16 vCPUs (AMD EPYC)."]}